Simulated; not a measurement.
{"formula": "SrCuMnTe3", "space_group": "Cmcm", "property": "relaxed structure and formation energy", "method": {"name": "r²SCAN+rVV10", "program": "dft"}, "notes": ["A learned potential took the relaxation's first steps, and DFT finished it. No distortion of lower symmetry was looked for, except any that an order of spins or orbitals brings, so the crystal may be unstable against one.", "The values with spin–orbit coupling rest on a further run, with no atom moved and the spins started along c. All the others leave it out.", "The hull is built from a list of measured and predicted phases of these elements, in the same method. Most of those were relaxed by a learned potential and then loosely by DFT, which in a few left the potential's cell as it was.", "In our tests the cohesive energies of 22 transition metals missed by 0.4 eV per atom on average, and a compound carries its elements' errors in proportion.", "The states at the Fermi level are averaged over about 0.1 eV.", "A label such as Te1 counts that element's sites, in the structure's order.", "Our list of phases has no other structure of this formula, so none was compared.", "r²SCAN+rVV10 can give a metal moments that are too large, or that the real one lacks, and can choose the wrong order."], "values": {"formation_energy_eV_per_atom": -0.827, "energy_above_hull_meV_per_atom": 73, "cohesive_energy_eV_per_atom": 3.67, "band_gap_eV": 0.0, "states_at_fermi_level_per_eV_per_atom": 0.43, "unenhanced_sommerfeld_coefficient_mJ_per_K2_per_mol_of_atoms": 1.02, "density_g_per_cm3": 6.22, "volume_Å3_per_atom": 26.22, "magnetic_order": "ferromagnetic", "kind_of_order_is_decided_in_this_method": true, "net_moment_μB_per_formula_unit": 4.06, "formation_energy_with_spin_orbit_eV_per_atom": -0.825, "band_gap_with_spin_orbit_eV": 0.0, "states_at_fermi_level_with_spin_orbit_per_eV_per_atom": 0.42, "dimensions_of_bonding": 3, "is_polar": false, "nearest_neighbours_Å": {"Cu–Te": 2.59, "Mn–Te": 2.85, "Sr–Te": 3.38}, "neighbours": {"Sr": "8 Te (6 at 3.38 and 2 at 3.57 Å) and 2 Cu at 3.50 Å", "Cu": "4 Te (2 at 2.59 and 2 at 2.60 Å) [CuTe₄ tetrahedron, angles 107 to 117°]", "Mn": "6 Te (2 at 2.85 and 4 at 2.89 Å) [MnTe₆ octahedron, angles 86 to 94°]", "Te1": "2 Cu at 2.59 Å (110° apart), 2 Mn at 2.85 Å and 2 Sr at 3.38 Å", "Te2": "1 Cu at 2.60 Å, 2 Mn at 2.89 Å and 3 Sr (2 at 3.38 and 1 at 3.57 Å)"}, "shortest_distances_of_other_pairs_Å": {"Cu–Mn": 3.47}, "lowest_mixture_of_other_formulas": [{"formula": "CuMn2Te4", "space_group": "Fd-3m", "share_of_atoms": 0.35, "formation_energy_eV_per_atom": -0.376, "structure_is_by_analogy": true}, {"formula": "SrTe", "space_group": "Fm-3m", "share_of_atoms": 0.333, "formation_energy_eV_per_atom": -2.04, "structure_is_from": "the Materials Project"}, {"formula": "Cu7Te4", "space_group": "P-3m1", "share_of_atoms": 0.183, "formation_energy_eV_per_atom": -0.071, "structure_is_from": "OQMD"}, {"formula": "MnTe", "space_group": "P4/nmm", "share_of_atoms": 0.133, "formation_energy_eV_per_atom": -0.568, "structure_is_from": "our own calculations"}], "energy_above_that_mixture_meV_per_atom": 73}, "structure": {"cell": {"a": 4.226, "b": 13.844, "c": 10.757}, "sites": [["Sr", "4c", 0, 0.2422, 0.25], ["Cu", "4c", 0, 0.5404, 0.25], ["Mn", "4a", 0, 0, 0], ["Te", "4c", 0, 0.9326, 0.25], ["Te", "8f", 0, 0.3619, 0.5441]], "relaxed_in": "r²SCAN+rVV10", "before_relaxation": {"source": "a calculated one from the Alexandria database", "space_group": "Cmcm", "cell": {"a": 4.252, "b": 13.861, "c": 10.825}, "sites": [["Sr", "4c", 0, 0.2394, 0.25], ["Cu", "4c", 0, 0.5416, 0.25], ["Mn", "4a", 0, 0, 0], ["Te", "4c", 0, 0.9325, 0.25], ["Te", "8f", 0, 0.3633, 0.5405]]}}, "notes_on_the_results": {"notes": ["Through its 8 Te, Sr shares faces with 2 Sr, edges with 4 Sr, 3 Cu and 6 Mn, and corners with 4 Cu and 4 Mn. Through its 4 Te, Cu shares edges with 3 Sr and 4 Mn, and corners with 4 Sr and 2 Cu (Cu–Te–Cu 110°). Through its 6 Te, Mn shares edges with 6 Sr, 4 Cu and 2 Mn, and corners with 4 Sr and 2 Mn (Mn–Te–Mn 142°).", "The formation energy is relative to fcc Sr (ferromagnetic in r²SCAN+rVV10, unlike the real metal; the moments lower that metal by about 8 meV per Sr atom), fcc Cu, antiferromagnetic δ-Mn (lower in r²SCAN+rVV10 than its usual form) and trigonal Te.", "The MnTe in the mixture lies 12 meV per atom below its usual form, which is in space group P6_3/mmc (COD 1537607)."], "on_the_method": {"known_error": "On compounds with a large volume per atom in our tests, it missed measured formation enthalpies by 0.06 eV per atom and volumes by 1.7% on average. Its competing phases and elements may have used any of our builds. Put on one zero, their energies agreed within 0.13 meV per atom in nine of ten, but about one magnetic run in fifty ended in another state."}}, "run_times": {"relaxation_and_ground_state": ["The learned potential PET-OMat, first guess at the structure, which DFT may not use (12 atoms): 9 s on 4 vCPUs (AMD EPYC).", "r²SCAN+rVV10 single point (12 atoms, 48 k-points, spin-polarised): 25 s on 4 vCPUs (Intel Xeon).", "r²SCAN+rVV10 single point, 16 runs (spin-polarised): from 8 s (12 atoms, 162 k-points, light settings) to 3.3 min (24 atoms, 160 k-points) on 16 vCPUs, summing to 9.7 min.", "r²SCAN+rVV10 relaxation, 3 runs (spin-polarised): from 15 s (12 atoms, 144 k-points, 6 steps) to 3.1 min (24 atoms, 96 k-points, 4 steps) on 16 vCPUs, summing to 3.6 min.", "r²SCAN+rVV10 single point with band energies, 2 runs (12 atoms, 320 k-points, spin-polarised): 32 s (bands at 8 k-points) and 34 s (bands at 150 k-points) on 16 vCPUs.", "r²SCAN+rVV10 single point with density of states (12 atoms, 81 k-points, 648-point k-mesh for the density of states, spin-polarised): 33 s on 16 vCPUs (Intel Xeon).", "r²SCAN+rVV10+SOC single point with density of states (12 atoms, 81 k-points, 648-point k-mesh for the density of states): 87 s on 16 vCPUs (Intel Xeon).", "Together these used 4.4 vCPU-hours."]}}